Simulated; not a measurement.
{"what": "Modifying a surface, as before an etch: Se replaced by S, on a monolayer of MoSe₂", "coverage": "16 exchanges in the cell, which is 10.6 per nm², or 1 for each (1×1) cell of the unreconstructed face", "series": "The coverage changes, through 1, 4, 8, 12 and 16 in the cell.", "method": "Plane-wave PAW DFT in our DFT code, with a smooth cutoff centred on 570 eV, a Γ-centred 3×3 mesh, a dipole correction, and Gaussian smearing of 0.02 eV, extrapolated to zero. Slabs and gases were relaxed in r²SCAN+rVV10. RPBE, rev-vdW-DF2 and HSE06 are single points on the r²SCAN+rVV10 structures and lattice, and of those only rev-vdW-DF2 has dispersion. The cell keeps the untreated lattice, so a modified layer can be strained. Energies have no zero-point, thermal or spin–orbit terms, and none is a barrier. Each slab's energy had a search for lower electronic states, spin-polarised ones included (a lighter one in HSE06). Each gas is the lowest of a few shapes, in each functional's own lowest spin, which needn't be the measured ground state.", "starting_surface": "Mo₁₆Se₃₂, over 151.4 Å². The sheet has the bulk crystal's lattice, and its lowest plane of atoms is held.", "search": "Basin hopping with short anneals, on the learned potential PET-MAD-S (1.6), which has no spin, tried 41,202 structures, with the added atoms on the surface, in its bonds and beneath it. The lowest structures on like materials and at a lower coverage (repeated at other sites) were also tried here, first on a learned potential. The surface's own atoms could move, but none was added or lost beyond the exchange, which fixes only the net composition. A structure didn't count if a molecule had come off, if two like added atoms had bonded, if one lay among the held atoms, or if it stood over 6 Å above the starting top. DFT calculated 2 of them and relaxed 1, with PET-MAD-S choosing the optimiser's steps. The lowest in this cell needn't be the real surface's form, nor one that it can reach.", "known_errors": "This surface's values haven't been checked against measurements. On elemental metals, r²SCAN+rVV10 overbound 14 measured adatoms by a mean 12% of their bonds (0.41 eV), and RPBE erred by 5%. Against nine measured enthalpies of reactions among main-group gases, the bare electronic energies were off by a mean 2% (0.16 eV) in r²SCAN+rVV10, 8% in RPBE, 5% in rev-vdW-DF2 and 2% in HSE06. Against four of tungsten's fluorides, which also lack spin–orbit coupling, r²SCAN+rVV10 overbound by a mean 7% (0.9 eV). Removal energies haven't been checked against measurements, and aren't etch rates. They can jump by several eV between coverages, with how well the hole heals. Of about 1,600 whose remaining atoms another calculation also reached, a fifth were over 10% lower with the rest in its lowest known form. RPBE's removal energies can be far below the others'. In one test each on Si, TiN and HfO₂, relaxing the slabs in RPBE at its own volume raised them by 1, 5 and 19% (up to 0.65 eV), which closed under a fifth of that difference. A second search, twice as hard and from another seed, ended over 0.05 eV a cell above or below the first in 3 of 78 plain overlayers, and in 33 of 76 rebuilt layers. Those 33 differed by a median 3% of the mean reaction energy (0.04 eV), and four by over 10%. On the same structures and one k-point, VASP differed from our DFT code by a mean 0.7% in both 173 reaction energies (0.01 eV) and 100 removal energies (0.03 eV).", "lowest_structure_in_r²SCAN+rVV10": "The added atoms lie on the surface, and break none of its back bonds.", "reaction_energies_eV (negative is downhill)": [{"reaction": "Se(surface) + H₂S(g) → S(surface) + H₂Se(g)", "mean_from_the_starting_surface": {"r²SCAN+rVV10": 0.2, "RPBE": 0.14, "rev-vdW-DF2": 0.16, "HSE06": 0.23}, "methods_on_its_sign": "they agree", "mean_from_12_to_16_in_the_cell": {"r²SCAN+rVV10": 0.24, "RPBE": 0.19, "rev-vdW-DF2": 0.21, "HSE06": 0.28}}, {"reaction": "Se(surface) + 1/2 S₂(g) → S(surface) + 1/2 Se₂(g)", "mean_from_the_starting_surface": {"r²SCAN+rVV10": -0.19, "RPBE": -0.29, "rev-vdW-DF2": -0.24, "HSE06": -0.19}, "methods_on_its_sign": "they agree"}], "taking_off_an_atom": {"about": "The energy to take one atom of the surface into the gas, alone or with ligands from within 5 Å. PET-MAD-S ranked up to 12 unlike atoms that have enough within that reach, mostly with only their own and the nearest others, and DFT relaxed what the easiest of those left behind. That had no further search, so each value is an upper bound on its reaction's energy in this cell. A lone atom was taken from a modified site. Bonds and moves are net changes, since a like atom can drop into the hole. Only these products were tried.", "from_the_starting_surface": [{"leaves_as": "Se(g)", "its_unpaired_electrons_in_r²SCAN+rVV10": 2, "energy_eV": {"r²SCAN+rVV10": 5.69, "RPBE": 4.64, "rev-vdW-DF2": 5.6, "HSE06": 5.48}, "methods_on_the_sign": "they agree", "bonds_cut": {"Mo–Se": 3}, "atoms_tried": 1, "largest_move_of_the_rest_Å": 0.07}]}, "the_modified_layer": {"about": "All in r²SCAN+rVV10, as means over each group. For the surface's own atoms, two numbers are the values before and after the modification. Bonds are judged by distance. A back bond joins two of the starting surface's atoms, other than H and terminal groups, and counts as broken once it's 25% longer or another atom has gone into it. ICOHP (more negative for a stronger covalent bond, and not a bond energy) and the bond order ICOBI come from our DFT code's own, still provisional projection, and compare only between bonds of the same elements. Bader's charges are left out where their basins are in doubt. Löwdin's depend on the projection, and show only trends.", "added_atoms": [{"atoms": "16 S, bonded to 3 Mo", "height_over_those_Å": 1.5, "Bader_charge_e": -0.69, "Löwdin_charge_e": -0.17, "S–Mo": {"length_Å": 2.428, "ICOHP_eV": -3.39, "ICOBI": 0.66}}], "lowest_and_highest_added_atom_over_the_starting_top_Å": [-0.15, -0.14], "mean_distance_to_the_nearest_like_added_atom_Å": {"S": 3.3}, "the_surface's_atoms": [{"atoms": "16 Mo, bonded to 3 S of the added atoms", "rise_Å": 0.01, "Bader_charge_e": [1.08, 1.23], "change_of_Löwdin_charge_e": 0.08, "back_bonds_an_atom": {"before": 6.0, "kept": 3.0, "lost_in_the_exchange": 3.0}, "kept_back_bonds": {"to": "Se", "length_Å": [2.527, 2.534], "ICOHP_eV": [-3.12, -3.09], "ICOBI": [0.65, 0.653]}}], "broken_back_bonds_in_the_cell": 0}, "levels_eV": {"about": "The edges are the highest filled and lowest empty levels on the mesh, from the vacuum over the top face.", "edges": {"r²SCAN+rVV10": {"before": {"whole_slab": [-5.58, -4.02]}, "after": {"whole_slab": [-6.1, -4.9]}}, "HSE06": {"before": {"whole_slab": [-5.73, -3.82]}, "after": {"whole_slab": [-6.37, -4.77]}}}, "rise_of_the_vacuum_level_over_the_held_atoms'_potential": {"r²SCAN+rVV10": 0.74, "RPBE": 0.77, "rev-vdW-DF2": 0.74, "HSE06": 0.78}}, "other_structures": {"others_that_r²SCAN+rVV10_relaxed_to_within_0.01_to_0.2_eV_a_cell": 0}, "structure": {"about": "Relaxed in r²SCAN+rVV10, in Cartesian Å, and without its 0 deepest atoms.", "cell": [[13.222, 0.0, 0.0], [-6.611, 11.45, 0.0], [0.0, 0.0, 23.0]], "added": ["S 8.26 6.68 5.17", "S 6.61 3.82 5.17", "S 8.26 0.96 5.17", "S 9.92 3.82 5.17", "S 4.96 6.68 5.17", "S -1.65 6.68 5.17", "S 3.31 9.54 5.17", "S 0.00 9.54 5.17", "S 1.65 6.68 5.17", "S -3.30 9.54 5.17", "S 4.96 0.96 5.17", "S 6.61 9.54 5.17", "S 11.57 0.95 5.17", "S 3.31 3.82 5.17", "S 0.00 3.82 5.17", "S 1.65 0.95 5.17"], "others": ["Mo 8.26 4.77 3.67", "Mo 6.61 7.63 3.67", "Mo -3.30 7.63 3.67", "Mo 6.61 1.91 3.67", "Mo 9.92 1.91 3.67", "Mo 3.31 7.63 3.67", "Mo 1.65 10.50 3.67", "Mo 4.96 4.77 3.67", "Mo -1.65 10.50 3.67", "Mo -1.65 4.77 3.67", "Mo 0.00 7.63 3.67", "Mo 4.96 10.50 3.67", "Mo 1.65 4.77 3.67", "Mo -4.96 10.50 3.67", "Mo 3.31 1.91 3.67", "Mo 0.00 1.91 3.67", "Se 8.26 0.96 2.00", "Se 8.26 6.68 2.00", "Se 6.61 3.82 2.00", "Se 4.96 6.68 2.00", "Se -3.30 9.54 2.00", "Se 9.92 3.82 2.00", "Se -1.65 6.68 2.00", "Se 3.31 3.82 2.00", "Se 6.61 9.54 2.00", "Se 4.96 0.96 2.00", "Se 3.30 9.54 2.00", "Se 0.00 9.54 2.00", "Se 11.57 0.95 2.00", "Se 1.65 6.68 2.00", "Se 0.00 3.82 2.00", "Se 1.65 0.95 2.00"]}, "run_times": ["r²SCAN+rVV10 relaxation of the starting surface in our DFT code, with other functionals' single points (48 atoms): 2,055 s on 16 vCPUs (AMD EPYC 9755).", "r²SCAN+rVV10 relaxations of a gas in our DFT code, with other functionals' single points, 5 runs (1 to 3 atoms): 191 to 1,272 s each on 8 vCPUs (AMD EPYC, AMD EPYC 9755).", "relaxations with the treatment undone, on the learned potential PET-MAD-S (1.6): 24 s on 16 vCPUs (AMD EPYC 9755).", "r²SCAN+rVV10 relaxations of the surfaces that products leave behind, in our DFT code, with other functionals' single points (47 atoms): 3,136 s on 16 vCPUs (Intel Xeon Platinum 8488C).", "HSE06 single points in our DFT code, from r²SCAN+rVV10's states, 2 runs (47 to 48 atoms): 47 to 86 s each on one H100.", "basin hopping on the learned potential PET-MAD-S (1.6), 2 runs (48 atoms): 5,162 to 6,226 s each on 16 vCPUs (AMD EPYC 9755).", "r²SCAN+rVV10 relaxations of a coverage's candidates in our DFT code, with other functionals' single points (48 atoms): 1,944 s on 16 vCPUs (AMD EPYC 9755).", "relaxations with a learned potential, and not DFT (48 atoms): 1 s on one shared H100.", "a look for atoms to remove, on the learned potential PET-MAD-S (1.6): 1 s on 16 vCPUs (AMD EPYC 9755)."]}